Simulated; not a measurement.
{"material": "amorphous SiO₂/largely crystalline HfO₂ with an oxide layer of 75% B and 25% Nb", "family": "dipole layers between amorphous silica and largely crystalline hafnia", "design": {"dopant": "Nb", "codopant": "B", "share": 75}, "added_cations_1e14_per_cm2": {"B": 5.44, "Nb": 1.81}, "method": "Learned potentials made this structure. NEP89 quenched the two films, and PET-MAD relaxed them, and then, with every mass set to 25 u, melted the middle of the stack at 5000 K, held it at 3200 K for 4.5 ps, cooled it to 1400 K in 9 ps and then to 100 K, and relaxed it. r²SCAN at 500 eV (PAW, Γ point, dipole correction) then relaxed it for up to 12 steps, towards 0.12 eV/Å. Atoms tagged 0 stayed where the potentials put them, and those tagged 2 moved as one body. The undoped stacks' and crystalline oxides' values were calculated beforehand in the DFT code, with the same PAW files. A threshold shift is the vacuum step of a blank, which is the same stack with a layer of HfO₂, less this stack's.", "check_against_measurements": "This method missed its check: for six elements, differences between mean shifts were 0.32 V off, where 0.25 was allowed and predicting no change gives 0.44. That supports a large change's direction, and not its size. The other quantities are unchecked. No measured shift was compared for B. No measured shift was compared for Nb.", "limits": "There is no silicon channel, gate metal or fixed charge, and the layer was put at the interface by hand. The potentials have no explicit long-range electrostatics. PET-MAD's energies favour large dipoles more than r²SCAN's do, so it probably exaggerates differences between layers. The slab's free faces can set its gap. The melt's height is fixed by an assumed volume for each oxide, which the added thickness mostly repeats.", "note": "This is one small glass. Its step scatters from glass to glass by 0.6 to 1.2 V, depending on the layer, so only the mean of many is a prediction. A state's shares are as the DFT code divides it among the atoms, and another division would give other shares.", "zero_of_the_shifts": "The blank only adds HfO₂ to HfO₂, which should shift nothing, yet its vacuum step lies 0.26 ± 0.05 V from that of the stack with no layer, for an unknown cause. So the zero of these shifts is unsure by about that much, and those from the blank were mostly more negative than the measured ones. This layer's mean shift is negative from the blank and positive from the stack with no layer, so the calculation doesn't show which way it moves a threshold.", "threshold_shift_of_all_cells_V": {"mean": -0.099, "standard_error": 0.079, "cells": 126, "mean_from_the_stack_with_no_layer": 0.168}, "r2SCAN": {"vacuum_step_hafnia_less_silica_eV": -1.415, "slab_gap_eV": 3.989, "highest_filled_state_shares": {"Si": 0.0, "O": 0.95, "Hf": 0.04, "Nb": 0.0, "B": 0.0}, "lowest_empty_state_shares": {"Si": 0.0, "O": 0.33, "Hf": 0.07, "Nb": 0.59, "B": 0.01}, "threshold_shift_V": -0.497, "largest_force_left_eV_per_angstrom": 0.092, "dopants": {"B": {"effective_coordination_number": 2.97, "oxygen_bond_angstrom": 1.369, "share_of_its_oxygens_on_Si": 0.47, "share_of_its_oxygens_on_Hf": 0.47}, "Nb": {"effective_coordination_number": 3.84, "oxygen_bond_angstrom": 1.855, "share_of_its_oxygens_on_Si": 0.12, "share_of_its_oxygens_on_Hf": 0.62}}, "Si_O_Si_bridges": 43, "oxygens_on_one_Si": 10, "O_O_bonds": 0}, "structure_from_the_learned_potentials": {"cell_angstrom": [10.5, 10.5, 29.0], "elements": "Si Si O O O O Si Si O Si Si Si O O Si O O O O O Si Si Si O Si Si O O Si Si O Si O O O O O Si Si O O O O O O O O O O O Si O Si O O O Si O O O Si O O O O O O O O Si Si O O O O O O O O Hf Hf O Hf Hf O O Hf O O Hf Hf O O O Hf O O O O O O O Hf O O Hf Hf Hf Hf O O Hf Hf O O O Hf Hf O O O O O O Hf O O Hf Hf O O O O Hf O O Hf O O O Hf O Hf O O O Nb O B B O O B O O B O O O B B O O O O Nb", "tags": "0101000101110111110101010110000011101111000110111011010110100001100110101222221122222221122112121212111111122221122122211121221212122111112211111111111111111111111111", "positions_angstrom": [[0.085, 1.847, 6.314], [1.015, 8.108, 9.311], [5.733, 1.923, 8.976], [1.372, 2.536, 11.536], [9.48, 2.924, 5.682], [9.494, 8.159, 6.253], [8.336, 3.964, 6.309], [2.3, 9.185, 11.912], [6.788, 7.422, 6.024], [3.362, 4.784, 10.721], [6.902, 2.172, 10.053], [1.846, 1.426, 12.606], [6.843, 3.628, 5.735], [3.54, 8.156, 11.939], [4.704, 7.539, 10.993], [5.553, 7.581, 19.15], [6.024, 4.925, 12.28], [2.89, 1.058, 18.026], [8.656, 5.58, 6.205], [1.301, 8.917, 13.175], [0.212, 9.227, 6.605], [0.674, 3.938, 11.062], [4.4, 2.756, 8.581], [0.176, 4.733, 12.393], [8.275, 7.118, 6.685], [8.707, 7.171, 9.806], [1.388, 8.958, 10.61], [4.267, 8.167, 5.242], [3.259, 9.254, 5.992], [3.869, 7.798, 8.361], [1.657, 8.867, 5.881], [5.261, 3.991, 5.996], [6.164, 10.027, 16.089], [8.08, 5.964, 10.69], [4.492, 3.562, 14.23], [4.216, 2.88, 5.37], [4.29, 6.069, 10.382], [6.925, 0.916, 12.97], [7.34, 4.7, 11.38], [3.836, 3.444, 9.932], [1.594, 2.156, 5.764], [10.28, 0.24, 6.118], [2.362, 7.375, 8.788], [4.804, 8.319, 9.587], [2.75, 0.246, 11.928], [8.092, 7.309, 8.306], [8.335, 1.643, 9.48], [2.736, 2.047, 13.797], [6.919, 3.782, 10.146], [3.715, 9.208, 7.563], [9.482, 4.274, 13.404], [8.337, 8.47, 10.716], [5.203, 6.975, 5.921], [8.298, 3.897, 12.376], [8.313, 3.641, 7.89], [7.188, 9.885, 12.606], [7.479, 8.412, 12.1], [0.012, 2.103, 7.915], [10.321, 7.054, 9.636], [4.516, 6.73, 7.361], [3.172, 1.799, 6.041], [5.078, 5.465, 5.296], [3.427, 1.845, 7.652], [1.79, 4.897, 10.371], [10.025, 3.624, 9.963], [3.462, 0.288, 5.485], [4.916, 3.97, 7.608], [6.082, 7.636, 11.804], [6.674, 1.624, 11.542], [9.313, 2.744, 8.783], [4.786, 4.853, 13.291], [0.502, 9.185, 8.223], [9.663, 9.5, 14.037], [4.166, 4.148, 21.945], [1.69, 2.392, 23.703], [4.499, 5.897, 23.757], [9.749, 2.39, 23.757], [1.69, 5.895, 23.704], [5.69, 2.257, 19.379], [8.566, 5.946, 16.324], [3.056, 9.394, 22.23], [6.939, 9.396, 23.701], [5.644, 7.643, 23.331], [0.392, 4.14, 23.332], [4.166, 0.645, 21.946], [1.639, 7.645, 21.744], [0.392, 7.641, 23.331], [10.47, 0.383, 18.402], [8.062, 7.616, 17.697], [0.395, 0.641, 23.333], [8.307, 9.393, 22.23], [8.979, 5.306, 14.514], [8.161, 3.909, 17.825], [9.419, 0.642, 21.945], [1.836, 5.413, 16.314], [6.889, 7.641, 21.744], [2.67, 4.346, 18.003], [1.69, 9.393, 23.703], [0.355, 2.743, 19.062], [6.94, 5.896, 23.704], [2.084, 7.136, 15.235], [10.464, 5.377, 16.815], [7.03, 3.981, 19.48], [5.256, 4.66, 18.811], [2.811, 2.524, 20.109], [7.558, 7.6, 19.571], [1.42, 4.266, 19.686], [3.055, 5.897, 22.23], [5.642, 0.644, 23.332], [4.498, 9.394, 23.757], [6.937, 2.393, 23.702], [1.631, 0.761, 19.466], [9.431, 9.297, 17.443], [9.75, 5.891, 23.755], [1.639, 4.144, 21.747], [4.095, 8.4, 17.619], [8.306, 2.391, 22.231], [8.306, 5.892, 22.23], [4.496, 2.397, 23.758], [2.291, 9.381, 19.976], [0.279, 5.805, 19.895], [6.533, 5.865, 16.106], [9.416, 4.14, 21.946], [0.81, 9.248, 16.599], [3.056, 2.396, 22.23], [6.889, 0.643, 21.746], [8.024, 0.4, 17.982], [5.641, 4.145, 23.333], [4.034, 2.672, 18.296], [6.886, 4.145, 21.747], [7.938, 5.749, 20.094], [1.639, 0.646, 21.745], [9.417, 7.643, 21.943], [1.238, 7.539, 19.676], [9.121, 7.86, 15.583], [2.923, 5.992, 20.104], [6.864, 0.606, 19.607], [2.278, 3.986, 15.058], [4.168, 7.646, 21.943], [9.749, 9.391, 23.756], [9.259, 2.089, 17.962], [8.183, 2.288, 19.993], [4.092, 6.226, 18.443], [10.082, 8.334, 19.012], [4.162, 5.842, 16.463], [3.456, 4.756, 12.341], [4.922, 0.554, 15.49], [5.52, 1.001, 13.763], [4.994, 8.77, 18.56], [5.278, 5.929, 15.629], [9.323, 1.669, 16.017], [8.075, 1.472, 13.953], [9.114, 1.98, 14.706], [4.972, 6.106, 14.287], [8.282, 7.694, 13.327], [9.038, 8.303, 14.299], [3.37, 9.861, 15.354], [7.976, 9.435, 20.181], [5.347, 9.958, 19.014], [3.147, 3.226, 14.359], [0.338, 9.85, 13.473], [0.526, 0.67, 13.199], [2.106, 7.019, 17.848], [4.851, 2.111, 16.579], [9.94, 2.925, 14.155], [2.455, 8.543, 16.325]]}, "structure_after_r2SCAN": {"cell_angstrom": [10.5, 10.5, 29.0], "elements": "Si Si O O O O Si Si O Si Si Si O O Si O O O O O Si Si Si O Si Si O O Si Si O Si O O O O O Si Si O O O O O O O O O O O Si O Si O O O Si O O O Si O O O O O O O O Si Si O O O O O O O O Hf Hf O Hf Hf O O Hf O O Hf Hf O O O Hf O O O O O O O Hf O O Hf Hf Hf Hf O O Hf Hf O O O Hf Hf O O O O O O Hf O O Hf Hf O O O O Hf O O Hf O O O Hf O Hf O O O Nb O B B O O B O O B O O O B B O O O O Nb", "tags": "0101000101110111110101010110000011101111000110111011010110100001100110101222221122222221122112121212111111122221122122211121221212122111112211111111111111111111111111", "positions_angstrom": [[0.085, 1.847, 6.314], [0.993, 8.069, 9.29], [5.733, 1.923, 8.976], [1.431, 2.462, 11.535], [9.48, 2.924, 5.682], [9.494, 8.159, 6.253], [8.336, 3.964, 6.309], [2.244, 9.078, 11.918], [6.788, 7.422, 6.024], [3.393, 4.746, 10.763], [6.846, 2.216, 10.099], [1.886, 1.332, 12.591], [6.843, 3.628, 5.735], [3.498, 8.067, 11.954], [4.704, 7.523, 11.015], [5.488, 7.044, 19.132], [6.129, 4.978, 12.436], [2.676, 0.514, 18.101], [8.656, 5.58, 6.205], [1.267, 8.857, 13.208], [0.212, 9.227, 6.605], [0.709, 3.863, 11.085], [4.4, 2.756, 8.581], [0.182, 4.554, 12.459], [8.275, 7.118, 6.685], [8.725, 7.114, 9.784], [1.3, 8.849, 10.648], [4.267, 8.167, 5.242], [3.259, 9.254, 5.992], [3.869, 7.798, 8.361], [1.657, 8.867, 5.881], [5.261, 3.991, 5.996], [5.894, 9.727, 16.135], [8.1, 5.929, 10.704], [4.58, 3.395, 14.234], [4.216, 2.88, 5.37], [4.341, 6.026, 10.45], [6.816, 0.881, 12.962], [7.33, 4.684, 11.396], [3.814, 3.427, 9.923], [1.594, 2.156, 5.764], [10.28, 0.24, 6.118], [2.362, 7.375, 8.788], [4.78, 8.296, 9.606], [2.717, 0.129, 11.88], [8.092, 7.309, 8.306], [8.307, 1.717, 9.562], [2.851, 1.854, 13.776], [6.779, 3.833, 10.165], [3.715, 9.208, 7.563], [9.394, 4.147, 13.359], [8.392, 8.426, 10.671], [5.203, 6.975, 5.921], [8.315, 3.731, 12.235], [8.313, 3.641, 7.89], [7.38, 9.992, 12.418], [7.518, 8.465, 12.033], [0.012, 2.103, 7.915], [10.328, 6.97, 9.561], [4.516, 6.73, 7.361], [3.172, 1.799, 6.041], [5.078, 5.465, 5.296], [3.427, 1.845, 7.652], [1.812, 4.893, 10.476], [10.085, 3.604, 9.948], [3.462, 0.288, 5.485], [4.916, 3.97, 7.608], [6.086, 7.726, 11.811], [6.518, 1.704, 11.596], [9.313, 2.744, 8.783], [4.83, 4.745, 13.355], [0.502, 9.185, 8.223], [9.704, 9.489, 14.174], [3.89, 3.598, 22.027], [1.413, 1.842, 23.785], [4.222, 5.347, 23.838], [9.472, 1.84, 23.839], [1.413, 5.345, 23.785], [5.455, 1.693, 19.362], [8.405, 5.848, 16.109], [2.779, 8.844, 22.312], [6.662, 8.846, 23.783], [5.367, 7.093, 23.413], [0.116, 3.589, 23.414], [3.89, 0.095, 22.028], [1.362, 7.095, 21.826], [0.115, 7.091, 23.413], [10.232, -0.131, 18.585], [7.857, 7.231, 17.664], [0.118, 0.09, 23.414], [8.03, 8.843, 22.311], [8.804, 5.323, 14.264], [7.865, 3.272, 17.992], [9.142, 0.092, 22.027], [1.634, 5.016, 16.373], [6.612, 7.091, 21.826], [2.412, 3.841, 18.022], [1.413, 8.842, 23.785], [0.149, 2.254, 19.091], [6.664, 5.346, 23.786], [1.958, 6.753, 15.339], [10.186, 5.069, 16.663], [6.756, 3.429, 19.588], [4.98, 4.114, 18.921], [2.582, 1.999, 20.178], [7.568, 7.058, 19.591], [1.228, 3.737, 19.758], [2.778, 5.346, 22.312], [5.365, 0.093, 23.414], [4.221, 8.843, 23.838], [6.66, 1.842, 23.783], [1.432, 0.237, 19.554], [9.248, 8.88, 17.558], [9.473, 5.341, 23.836], [1.362, 3.594, 21.828], [3.929, 7.91, 17.704], [8.029, 1.84, 22.313], [8.029, 5.341, 22.311], [4.219, 1.847, 23.84], [2.039, 8.837, 20.051], [0.064, 5.264, 19.928], [6.439, 5.388, 16.141], [9.14, 3.589, 22.028], [0.683, 8.769, 16.843], [2.779, 1.846, 22.311], [6.612, 0.093, 21.827], [7.823, -0.089, 18.022], [5.364, 3.595, 23.415], [3.79, 2.162, 18.321], [6.61, 3.595, 21.829], [7.701, 5.194, 20.173], [1.362, 0.096, 21.827], [9.14, 7.092, 22.024], [1.003, 7.003, 19.733], [8.938, 7.806, 15.582], [2.691, 5.463, 20.18], [6.654, 0.07, 19.676], [2.315, 3.751, 15.046], [3.891, 7.095, 22.025], [9.472, 8.841, 23.838], [9.025, 1.637, 18.047], [7.93, 1.739, 20.128], [3.928, 5.737, 18.55], [9.755, 7.738, 19.14], [4.068, 5.395, 16.585], [3.543, 4.626, 12.368], [4.688, 0.206, 15.412], [5.405, 0.62, 13.706], [4.872, 8.233, 18.634], [5.156, 5.562, 15.742], [9.191, 1.439, 16.076], [7.837, 1.473, 14.066], [8.919, 1.894, 14.818], [4.848, 5.941, 14.437], [8.277, 7.776, 13.298], [8.993, 8.332, 14.315], [3.156, 9.488, 15.414], [7.731, 8.909, 20.262], [5.134, 9.421, 19.141], [3.236, 3.035, 14.371], [0.349, 9.826, 13.535], [0.552, 0.64, 13.237], [1.931, 6.514, 17.932], [4.496, 1.735, 16.516], [9.725, 2.887, 14.313], [2.338, 8.147, 16.442]]}, "run_times": ["melt and quench of 2 cells with the learned potential PET-MAD, 64 runs (166 atoms): 2,622 to 7,358 s each on 4 vCPUs (AMD EPYC, Intel Xeon).", "r²SCAN relaxation, 128 runs (166 atoms): 108 to 1,376 s each on 16 vCPUs (AMD EPYC, Intel Xeon).", "HSE06 single point, 4 runs (166 atoms): 600 to 848 s each on 16 vCPUs (AMD EPYC, Intel Xeon)."]}